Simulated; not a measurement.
{"series": "recombinative desorption, as the site changes (reaction: CH₃* + H* → CH₄(g); crystal: AlSb; face: (110); cover of the other sites: none)", "what_changes": "the site", "about": "These values are gathered from the members' own records, and the series may have further members that aren't given here. A pair of members is compared in the methods that have both. The methods disagree on it if two put it in opposite orders, each by more than any stated margin, and it's otherwise too close to tell if one is within that margin. Signs are counted likewise. A percentage is null where the mean size is within the margin. Agreement between methods doesn't show that they're right.", "quantities": [{"quantity": "the barrier from the lowest earlier minimum on the surface to the saddle, in eV", "methods_and_checks": ["Plane-wave PAW DFT on slabs in the DFT code, with no zero-point terms. A learned potential proposed the structures, r²SCAN+rVV10 converged them, and any other method is a single point on those. This sort of step missed our check against measurements. Against 6 measured barriers to the desorption of H₂ from Si, Ge and diamond, and of HCl and HBr from Ge, with zero-point terms added and the lowest of our mechanisms for each, r²SCAN+rVV10 was off by 0.33 eV on average (15% of their mean size), and too high in 4. On the same structures the error was 0.34 eV (15%) in HSE06-D3(BJ), 0.43 eV (19%) in rev-vdW-DF2, 0.49 eV (21%) in RPBE. Of 8 differences over 0.3 eV between those cases, r²SCAN+rVV10 had the right sign in 8, and was off by 0.63 eV (39%) on average. Most of the references rest on desorption peaks with an assumed prefactor, and are uncertain by about 15%. The largest misses, on diamond, are each for one mechanism. RPBE has no dispersion term, so can put a state that dispersion binds, as it does a large adsorbed molecule, far too high. The methods' agreement is therefore also counted without it."], "members": [{"member": "at two bonded surface atoms (Al–CH₃ and Sb–H)", "r²SCAN+rVV10": 1.21, "HSE06-D3(BJ)": 1.31, "rev-vdW-DF2": 1.14, "RPBE": 1.17, "ωB97M-V": 1.53}, {"member": "at two top atoms that face each other across a trough (Al–CH₃ and Sb–H)", "r²SCAN+rVV10": 1.02, "HSE06-D3(BJ)": 1.09, "rev-vdW-DF2": 0.99, "RPBE": 1.09, "ωB97M-V": 1.36}], "agreement": {"margin": 0.03, "all methods but RPBE": {"on_each_member's_sign": {"agree": 2, "disagree": 0}, "on_each_pair's_order": {"agree": 1, "disagree": 0}}, "all methods": {"on_each_member's_sign": {"agree": 2, "disagree": 0}, "on_each_pair's_order": {"agree": 1, "disagree": 0}}, "HSE06-D3(BJ) against r²SCAN+rVV10": {"on_each_member's_sign": {"agree": 2, "disagree": 0}, "on_each_pair's_order": {"agree": 1, "disagree": 0}, "mean_difference": 0.085, "mean_absolute_difference_as_percent_of_the_mean_size": 7.6, "mean_absolute_difference_in_changes_between_members_as_percent_of_their_mean_size": 15.8}, "rev-vdW-DF2 against r²SCAN+rVV10": {"on_each_member's_sign": {"agree": 2, "disagree": 0}, "on_each_pair's_order": {"agree": 1, "disagree": 0}, "mean_difference": -0.05, "mean_absolute_difference_as_percent_of_the_mean_size": 4.5, "mean_absolute_difference_in_changes_between_members_as_percent_of_their_mean_size": 21.1}, "ωB97M-V against r²SCAN+rVV10": {"on_each_member's_sign": {"agree": 2, "disagree": 0}, "on_each_pair's_order": {"agree": 1, "disagree": 0}, "mean_difference": 0.33, "mean_absolute_difference_as_percent_of_the_mean_size": 29.6, "mean_absolute_difference_in_changes_between_members_as_percent_of_their_mean_size": 10.5}, "RPBE against r²SCAN+rVV10": {"on_each_member's_sign": {"agree": 2, "disagree": 0}, "on_each_pair's_order": {"agree": 1, "disagree": 0}, "mean_difference": 0.015, "mean_absolute_difference_as_percent_of_the_mean_size": 4.9, "mean_absolute_difference_in_changes_between_members_as_percent_of_their_mean_size": 57.9}}}, {"quantity": "the largest rise on the whole way from the reactants to the products, any desorption included, in eV", "methods_and_checks": ["Plane-wave PAW DFT on slabs in the DFT code, with no zero-point terms. A learned potential proposed the structures, r²SCAN+rVV10 converged them, and any other method is a single point on those. This sort of step missed our check against measurements. Against 6 measured barriers to the desorption of H₂ from Si, Ge and diamond, and of HCl and HBr from Ge, with zero-point terms added and the lowest of our mechanisms for each, r²SCAN+rVV10 was off by 0.33 eV on average (15% of their mean size), and too high in 4. On the same structures the error was 0.34 eV (15%) in HSE06-D3(BJ), 0.43 eV (19%) in rev-vdW-DF2, 0.49 eV (21%) in RPBE. Of 8 differences over 0.3 eV between those cases, r²SCAN+rVV10 had the right sign in 8, and was off by 0.63 eV (39%) on average. Most of the references rest on desorption peaks with an assumed prefactor, and are uncertain by about 15%. The largest misses, on diamond, are each for one mechanism. RPBE has no dispersion term, so can put a state that dispersion binds, as it does a large adsorbed molecule, far too high. The methods' agreement is therefore also counted without it."], "members": [{"member": "at two bonded surface atoms (Al–CH₃ and Sb–H)", "r²SCAN+rVV10": 1.21, "HSE06-D3(BJ)": 1.31, "rev-vdW-DF2": 1.14, "RPBE": 1.17, "ωB97M-V": 1.53}, {"member": "at two top atoms that face each other across a trough (Al–CH₃ and Sb–H)", "r²SCAN+rVV10": 1.02, "HSE06-D3(BJ)": 1.09, "rev-vdW-DF2": 0.99, "RPBE": 1.09, "ωB97M-V": 1.36}], "agreement": {"margin": 0.03, "all methods but RPBE": {"on_each_member's_sign": {"agree": 2, "disagree": 0}, "on_each_pair's_order": {"agree": 1, "disagree": 0}}, "all methods": {"on_each_member's_sign": {"agree": 2, "disagree": 0}, "on_each_pair's_order": {"agree": 1, "disagree": 0}}, "HSE06-D3(BJ) against r²SCAN+rVV10": {"on_each_member's_sign": {"agree": 2, "disagree": 0}, "on_each_pair's_order": {"agree": 1, "disagree": 0}, "mean_difference": 0.085, "mean_absolute_difference_as_percent_of_the_mean_size": 7.6, "mean_absolute_difference_in_changes_between_members_as_percent_of_their_mean_size": 15.8}, "rev-vdW-DF2 against r²SCAN+rVV10": {"on_each_member's_sign": {"agree": 2, "disagree": 0}, "on_each_pair's_order": {"agree": 1, "disagree": 0}, "mean_difference": -0.05, "mean_absolute_difference_as_percent_of_the_mean_size": 4.5, "mean_absolute_difference_in_changes_between_members_as_percent_of_their_mean_size": 21.1}, "ωB97M-V against r²SCAN+rVV10": {"on_each_member's_sign": {"agree": 2, "disagree": 0}, "on_each_pair's_order": {"agree": 1, "disagree": 0}, "mean_difference": 0.33, "mean_absolute_difference_as_percent_of_the_mean_size": 29.6, "mean_absolute_difference_in_changes_between_members_as_percent_of_their_mean_size": 10.5}, "RPBE against r²SCAN+rVV10": {"on_each_member's_sign": {"agree": 2, "disagree": 0}, "on_each_pair's_order": {"agree": 1, "disagree": 0}, "mean_difference": 0.015, "mean_absolute_difference_as_percent_of_the_mean_size": 4.9, "mean_absolute_difference_in_changes_between_members_as_percent_of_their_mean_size": 57.9}}}, {"quantity": "the reaction energy, in eV", "methods_and_checks": ["Plane-wave PAW DFT on slabs in the DFT code, with no zero-point terms. A learned potential proposed the structures, r²SCAN+rVV10 converged them, and any other method is a single point on those. This sort of step missed our check against measurements. Against 6 measured barriers to the desorption of H₂ from Si, Ge and diamond, and of HCl and HBr from Ge, with zero-point terms added and the lowest of our mechanisms for each, r²SCAN+rVV10 was off by 0.33 eV on average (15% of their mean size), and too high in 4. On the same structures the error was 0.34 eV (15%) in HSE06-D3(BJ), 0.43 eV (19%) in rev-vdW-DF2, 0.49 eV (21%) in RPBE. Of 8 differences over 0.3 eV between those cases, r²SCAN+rVV10 had the right sign in 8, and was off by 0.63 eV (39%) on average. Most of the references rest on desorption peaks with an assumed prefactor, and are uncertain by about 15%. The largest misses, on diamond, are each for one mechanism. RPBE has no dispersion term, so can put a state that dispersion binds, as it does a large adsorbed molecule, far too high. The methods' agreement is therefore also counted without it."], "members": [{"member": "at two bonded surface atoms (Al–CH₃ and Sb–H)", "r²SCAN+rVV10": -0.09, "HSE06-D3(BJ)": -0.02, "rev-vdW-DF2": -0.18, "RPBE": -0.54, "ωB97M-V": 0.01}, {"member": "at two top atoms that face each other across a trough (Al–CH₃ and Sb–H)", "r²SCAN+rVV10": -0.5, "HSE06-D3(BJ)": -0.46, "rev-vdW-DF2": -0.55, "RPBE": -0.93, "ωB97M-V": -0.44}], "agreement": {"margin": 0.03, "all methods but RPBE": {"on_each_member's_sign": {"agree": 1, "disagree": 0, "too_close_to_tell": 1}, "on_each_pair's_order": {"agree": 1, "disagree": 0}}, "all methods": {"on_each_member's_sign": {"agree": 1, "disagree": 0, "too_close_to_tell": 1}, "on_each_pair's_order": {"agree": 1, "disagree": 0}}, "HSE06-D3(BJ) against r²SCAN+rVV10": {"on_each_member's_sign": {"agree": 1, "disagree": 0, "too_close_to_tell": 1}, "on_each_pair's_order": {"agree": 1, "disagree": 0}, "mean_difference": 0.055, "mean_absolute_difference_as_percent_of_the_mean_size": 18.6, "mean_absolute_difference_in_changes_between_members_as_percent_of_their_mean_size": 7.3}, "rev-vdW-DF2 against r²SCAN+rVV10": {"on_each_member's_sign": {"agree": 2, "disagree": 0}, "on_each_pair's_order": {"agree": 1, "disagree": 0}, "mean_difference": -0.07, "mean_absolute_difference_as_percent_of_the_mean_size": 23.7, "mean_absolute_difference_in_changes_between_members_as_percent_of_their_mean_size": 9.8}, "ωB97M-V against r²SCAN+rVV10": {"on_each_member's_sign": {"agree": 1, "disagree": 0, "too_close_to_tell": 1}, "on_each_pair's_order": {"agree": 1, "disagree": 0}, "mean_difference": 0.08, "mean_absolute_difference_as_percent_of_the_mean_size": 27.1, "mean_absolute_difference_in_changes_between_members_as_percent_of_their_mean_size": 9.8}, "RPBE against r²SCAN+rVV10": {"on_each_member's_sign": {"agree": 2, "disagree": 0}, "on_each_pair's_order": {"agree": 1, "disagree": 0}, "mean_difference": -0.44, "mean_absolute_difference_as_percent_of_the_mean_size": 149.2, "mean_absolute_difference_in_changes_between_members_as_percent_of_their_mean_size": 4.9}}}]}